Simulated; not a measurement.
{"material": "amorphous Si₀.₈La₀.₂O₁.₁₆N₀.₅ on GaN", "family": "amorphous insulators on GaN and silicon carbide", "design": {"channel": "GaN", "host": "Si", "guest": "La", "share": 0.2, "nitrogen": 0.3}, "what": "one periodic stack of amorphous Si₀.₈La₀.₂O₁.₁₆N₀.₅ and GaN(0001), with two interfaces", "formula": "Ga120La9H18N145O57Si36", "method": "Quenched from the melt with the learned potential PET-MAD, and partly relaxed in r²SCAN with the channel's inner planes held. The barriers use this stack's line-up, HSE06 edges for the channel, and dielectric-dependent PBE0 edges for the vibrating glass. The channel is two mirrored halves, whose backs are capped with hydrogen and face each other across a gap.", "check_against_measurements": {"summary": "Barriers for holes were compared with 18 photoemission values from three groups, mostly of simple oxides on GaN. A change of insulator within one group's values was 0.63 eV off, against 1.03 eV for predicting no change, but among the metal oxides alone it was hardly better than predicting no change. Barriers for electrons failed the same check (1.6 eV off, no better than no change), and oxynitrides, the interface's own dipole and the other properties are unchecked.", "properties": {"barrier for holes": {"bar": "missed, with an error in a change of 0.63 eV, where 0.5 was allowed and predicting no change gives 1.03", "least_change_taken_as_resolved": "0.65 eV"}}, "failed": {"barrier for electrons": "an error in a change of 1.63 eV, against a bar of 0.50 and 1.60 for predicting no change"}}, "known_limit": "Against 12 measured cases on GaN and SiC, ten of this method's conduction edges were within about 0.8 eV, as often high as low. MgO's was about 3 eV too low, and that of an oxide of Al and Ti 1.5 eV too high. So a change in the barrier for electrons between insulators was no better than predicting none.", "caveats": ["By our own rule, a cell is partly crystallised if its cations' strongest Bragg peak is over half a perfect crystal's. Glassy ones have 0.15 to 0.4 of it, and some lie between.", "The hybrid's gaps of these glasses can miss those of real films by about 2 eV either way. Silica's is 9.9 eV against a measured 8.9 (Afanas'ev and Stesmans, 2000), and MgO's barriers on GaN are 2.3 eV for holes and 0.1 for electrons, against a measured 1.2 and 2.8 (Supardan and colleagues, 2019)."], "against_photoemission": "This very pair wasn't compared. In the check's SiO₂ on GaN, the barrier for holes is within 0.1 eV of the median of 2 series of measurements (whose values span 1.2 eV). Nitrogen moves the valence edge, and this design may miss by another amount.", "quench_ps": 13.8, "partly_crystallised": false, "strongest_bragg_peak_of_the_cations": 0.207, "barriers_ev": {"electrons": 2.337, "holes": 0.585}, "r2scan_gap_at_one_k_point_ev": 1.511, "largest_force_left_ev_angstrom": 0.107, "structure_from_learned_potential": {"lattice_angstrom": [[9.567, 5.524, 0.0], [-9.567, 5.524, 0.0], [0.0, 0.0, 47.134]], "sites_fractional": [["Ga", 0.9969, 0.5026, 0.5947], ["Ga", 0.1745, 0.8545, 0.5976], ["Ga", 0.0033, 0.0058, 0.5971], ["Ga", 0.1694, 0.3349, 0.5972], ["Ga", 0.3309, 0.6666, 0.5957], ["Ga", 0.3219, 0.1469, 0.5984], ["Ga", 0.4999, 0.4993, 0.5923], ["Ga", 0.6692, 0.8322, 0.5962], ["Ga", 0.5013, 0.9991, 0.5868], ["Ga", 0.6681, 0.3384, 0.5924], ["Ga", 0.8401, 0.6695, 0.5956], ["Ga", 0.8326, 0.1642, 0.5946], ["N", 0.1683, 0.677, 0.5835], ["N", 0.3403, 0.0021, 0.5781], ["N", 0.1702, 0.1708, 0.5826], ["N", 0.3331, 0.503, 0.5808], ["N", 0.4992, 0.83, 0.5818], ["N", 0.4916, 0.3243, 0.5832], ["N", 0.67, 0.6667, 0.5815], ["N", 0.8334, 0.0007, 0.5816], ["N", 0.669, 0.1677, 0.5809], ["N", 0.8345, 0.5024, 0.5796], ["N", 0.003, 0.8409, 0.5819], ["N", 0.999, 0.3323, 0.5829], ["Ga", 0.1674, 0.6695, 0.5412], ["Ga", 0.3319, 0.0002, 0.5382], ["Ga", 0.1672, 0.1673, 0.5412], ["Ga", 0.3324, 0.4999, 0.5399], ["Ga", 0.4997, 0.8304, 0.5395], ["Ga", 0.4972, 0.3305, 0.5407], ["Ga", 0.6682, 0.6671, 0.5403], ["Ga", 0.8341, 0.9999, 0.5404], ["Ga", 0.6687, 0.1682, 0.5389], ["Ga", 0.8345, 0.5016, 0.5393], ["Ga", 0.0006, 0.8348, 0.5408], ["Ga", 0.0007, 0.3334, 0.5407], ["N", 0.0, 0.5, 0.5266], ["N", 0.1667, 0.8333, 0.5266], ["N", 0.0, 0.0, 0.5266], ["N", 0.1667, 0.3333, 0.5266], ["N", 0.3333, 0.6667, 0.5266], ["N", 0.3333, 0.1667, 0.5266], ["N", 0.5, 0.5, 0.5266], ["N", 0.6667, 0.8333, 0.5266], ["N", 0.5, 0.0, 0.5266], ["N", 0.6667, 0.3333, 0.5266], ["N", 0.8333, 0.6667, 0.5266], ["N", 0.8333, 0.1667, 0.5266], ["Ga", 0.0, 0.5, 0.4851], ["Ga", 0.1667, 0.8333, 0.4851], ["Ga", 0.0, 0.0, 0.4851], ["Ga", 0.1667, 0.3333, 0.4851], ["Ga", 0.3333, 0.6667, 0.4851], ["Ga", 0.3333, 0.1667, 0.4851], ["Ga", 0.5, 0.5, 0.4851], ["Ga", 0.6667, 0.8333, 0.4851], ["Ga", 0.5, 0.0, 0.4851], ["Ga", 0.6667, 0.3333, 0.4851], ["Ga", 0.8333, 0.6667, 0.4851], ["Ga", 0.8333, 0.1667, 0.4851], ["N", 0.1667, 0.6667, 0.4715], ["N", 0.3333, 1.0, 0.4715], ["N", 0.1667, 0.1667, 0.4715], ["N", 0.3333, 0.5, 0.4715], ["N", 0.5, 0.8333, 0.4715], ["N", 0.5, 0.3333, 0.4715], ["N", 0.6667, 0.6667, 0.4715], ["N", 0.8333, 1.0, 0.4715], ["N", 0.6667, 0.1667, 0.4715], ["N", 0.8333, 0.5, 0.4715], ["N", 0.0, 0.8333, 0.4715], ["N", 1.0, 0.3333, 0.4715], ["Ga", 0.1667, 0.6667, 0.43], ["Ga", 0.3333, 1.0, 0.43], ["Ga", 0.1667, 0.1667, 0.43], ["Ga", 0.3333, 0.5, 0.43], ["Ga", 0.5, 0.8333, 0.43], ["Ga", 0.5, 0.3333, 0.43], ["Ga", 0.6667, 0.6667, 0.43], ["Ga", 0.8333, 1.0, 0.43], ["Ga", 0.6667, 0.1667, 0.43], ["Ga", 0.8333, 0.5, 0.43], ["Ga", 0.0, 0.8333, 0.43], ["Ga", 1.0, 0.3333, 0.43], ["N", 0.0, 0.5, 0.4164], ["N", 0.1667, 0.8333, 0.4164], ["N", 0.0, 0.0, 0.4164], ["N", 0.1667, 0.3333, 0.4164], ["N", 0.3333, 0.6667, 0.4164], ["N", 0.3333, 0.1667, 0.4164], ["N", 0.5, 0.5, 0.4164], ["N", 0.6667, 0.8333, 0.4164], ["N", 0.5, 0.0, 0.4164], ["N", 0.6667, 0.3333, 0.4164], ["N", 0.8333, 0.6667, 0.4164], ["N", 0.8333, 0.1667, 0.4164], ["Ga", 0.0, 0.5, 0.3749], ["Ga", 0.1667, 0.8333, 0.3749], ["Ga", 0.0, 0.0, 0.3749], ["Ga", 0.1667, 0.3333, 0.3749], ["Ga", 0.3333, 0.6667, 0.3749], ["Ga", 0.3333, 0.1667, 0.3749], ["Ga", 0.5, 0.5, 0.3749], ["Ga", 0.6667, 0.8333, 0.3749], ["Ga", 0.5, 0.0, 0.3749], ["Ga", 0.6667, 0.3333, 0.3749], ["Ga", 0.8333, 0.6667, 0.3749], ["Ga", 0.8333, 0.1667, 0.3749], ["N", 0.1667, 0.6667, 0.3613], ["N", 0.3333, 1.0, 0.3613], ["N", 0.1667, 0.1667, 0.3613], ["N", 0.3333, 0.5, 0.3613], ["N", 0.5, 0.8333, 0.3613], ["N", 0.5, 0.3333, 0.3613], ["N", 0.6667, 0.6667, 0.3613], ["N", 0.8333, 1.0, 0.3613], ["N", 0.6667, 0.1667, 0.3613], ["N", 0.8333, 0.5, 0.3613], ["N", 0.0, 0.8333, 0.3613], ["N", 1.0, 0.3333, 0.3613], ["H", 0.3333, 1.0, 0.3396], ["H", 0.1667, 0.1667, 0.3396], ["H", 0.3333, 0.5, 0.3396], ["H", 0.5, 0.8333, 0.3396], ["H", 0.6667, 0.6667, 0.3396], ["H", 0.6667, 0.1667, 0.3396], ["H", 0.8333, 0.5, 0.3396], ["H", 0.0, 0.8333, 0.3396], ["H", 1.0, 0.3333, 0.3396], ["Ga", 0.0092, 0.5193, 0.9952], ["Ga", 0.1469, 0.8181, 0.0005], ["Ga", 0.9986, 0.0019, 0.9998], ["Ga", 0.1674, 0.3371, 0.006], ["Ga", 0.3366, 0.6768, 0.0012], ["Ga", 0.3397, 0.1625, 0.9981], ["Ga", 0.5077, 0.5045, 0.0008], ["Ga", 0.6633, 0.8239, 0.0002], ["Ga", 0.5036, 0.9967, 0.0016], ["Ga", 0.6712, 0.3387, 0.0012], ["Ga", 0.8575, 0.6725, 0.0013], ["Ga", 0.8355, 0.1768, 0.0016], ["N", 0.17, 0.6661, 0.0155], ["N", 0.3275, 0.9902, 0.0111], ["N", 0.173, 0.17, 0.0113], ["N", 0.3396, 0.5054, 0.0113], ["N", 0.5045, 0.8322, 0.0154], ["N", 0.4979, 0.3334, 0.0133], ["N", 0.6784, 0.663, 0.0134], ["N", 0.8292, 0.0009, 0.0119], ["N", 0.6631, 0.1688, 0.0147], ["N", 0.838, 0.496, 0.0145], ["N", 0.0022, 0.8479, 0.0171], ["N", 0.0038, 0.3394, 0.0142], ["Ga", 0.1655, 0.6655, 0.0556], ["Ga", 0.3316, 0.9975, 0.0542], ["Ga", 0.1673, 0.1649, 0.055], ["Ga", 0.3353, 0.5024, 0.0556], ["Ga", 0.5007, 0.8333, 0.056], ["Ga", 0.4999, 0.333, 0.0551], ["Ga", 0.6695, 0.6666, 0.0552], ["Ga", 0.8328, 0.9998, 0.0545], ["Ga", 0.6661, 0.1672, 0.0557], ["Ga", 0.8349, 0.4993, 0.0551], ["Ga", 0.0003, 0.8348, 0.0567], ["Ga", 0.9989, 0.3353, 0.0555], ["N", 0.0, 0.5, 0.0687], ["N", 0.1667, 0.8333, 0.0687], ["N", 0.0, 0.0, 0.0687], ["N", 0.1667, 0.3333, 0.0687], ["N", 0.3333, 0.6667, 0.0687], ["N", 0.3333, 0.1667, 0.0687], ["N", 0.5, 0.5, 0.0687], ["N", 0.6667, 0.8333, 0.0687], ["N", 0.5, 0.0, 0.0687], ["N", 0.6667, 0.3333, 0.0687], ["N", 0.8333, 0.6667, 0.0687], ["N", 0.8333, 0.1667, 0.0687], ["Ga", 0.0, 0.5, 0.1102], ["Ga", 0.1667, 0.8333, 0.1102], ["Ga", 0.0, 0.0, 0.1102], ["Ga", 0.1667, 0.3333, 0.1102], ["Ga", 0.3333, 0.6667, 0.1102], ["Ga", 0.3333, 0.1667, 0.1102], ["Ga", 0.5, 0.5, 0.1102], ["Ga", 0.6667, 0.8333, 0.1102], ["Ga", 0.5, 0.0, 0.1102], ["Ga", 0.6667, 0.3333, 0.1102], ["Ga", 0.8333, 0.6667, 0.1102], ["Ga", 0.8333, 0.1667, 0.1102], ["N", 0.1667, 0.6667, 0.1238], ["N", 0.3333, 1.0, 0.1238], ["N", 0.1667, 0.1667, 0.1238], ["N", 0.3333, 0.5, 0.1238], ["N", 0.5, 0.8333, 0.1238], ["N", 0.5, 0.3333, 0.1238], ["N", 0.6667, 0.6667, 0.1238], ["N", 0.8333, 1.0, 0.1238], ["N", 0.6667, 0.1667, 0.1238], ["N", 0.8333, 0.5, 0.1238], ["N", 0.0, 0.8333, 0.1238], ["N", 1.0, 0.3333, 0.1238], ["Ga", 0.1667, 0.6667, 0.1653], ["Ga", 0.3333, 1.0, 0.1653], ["Ga", 0.1667, 0.1667, 0.1653], ["Ga", 0.3333, 0.5, 0.1653], ["Ga", 0.5, 0.8333, 0.1653], ["Ga", 0.5, 0.3333, 0.1653], ["Ga", 0.6667, 0.6667, 0.1653], ["Ga", 0.8333, 1.0, 0.1653], ["Ga", 0.6667, 0.1667, 0.1653], ["Ga", 0.8333, 0.5, 0.1653], ["Ga", 0.0, 0.8333, 0.1653], ["Ga", 1.0, 0.3333, 0.1653], ["N", 0.0, 0.5, 0.1789], ["N", 0.1667, 0.8333, 0.1789], ["N", 0.0, 0.0, 0.1789], ["N", 0.1667, 0.3333, 0.1789], ["N", 0.3333, 0.6667, 0.1789], ["N", 0.3333, 0.1667, 0.1789], ["N", 0.5, 0.5, 0.1789], ["N", 0.6667, 0.8333, 0.1789], ["N", 0.5, 0.0, 0.1789], ["N", 0.6667, 0.3333, 0.1789], ["N", 0.8333, 0.6667, 0.1789], ["N", 0.8333, 0.1667, 0.1789], ["Ga", 0.0, 0.5, 0.2204], ["Ga", 0.1667, 0.8333, 0.2204], ["Ga", 0.0, 0.0, 0.2204], ["Ga", 0.1667, 0.3333, 0.2204], ["Ga", 0.3333, 0.6667, 0.2204], ["Ga", 0.3333, 0.1667, 0.2204], ["Ga", 0.5, 0.5, 0.2204], ["Ga", 0.6667, 0.8333, 0.2204], ["Ga", 0.5, 0.0, 0.2204], ["Ga", 0.6667, 0.3333, 0.2204], ["Ga", 0.8333, 0.6667, 0.2204], ["Ga", 0.8333, 0.1667, 0.2204], ["N", 0.1667, 0.6667, 0.234], ["N", 0.3333, 1.0, 0.234], ["N", 0.1667, 0.1667, 0.234], ["N", 0.3333, 0.5, 0.234], ["N", 0.5, 0.8333, 0.234], ["N", 0.5, 0.3333, 0.234], ["N", 0.6667, 0.6667, 0.234], ["N", 0.8333, 1.0, 0.234], ["N", 0.6667, 0.1667, 0.234], ["N", 0.8333, 0.5, 0.234], ["N", 0.0, 0.8333, 0.234], ["N", 1.0, 0.3333, 0.234], ["H", 0.3333, 1.0, 0.2556], ["H", 0.1667, 0.1667, 0.2556], ["H", 0.3333, 0.5, 0.2556], ["H", 0.5, 0.8333, 0.2556], ["H", 0.6667, 0.6667, 0.2556], ["H", 0.6667, 0.1667, 0.2556], ["H", 0.8333, 0.5, 0.2556], ["H", 0.0, 0.8333, 0.2556], ["H", 1.0, 0.3333, 0.2556], ["O", 0.9191, 0.5857, 0.684], ["O", 0.2664, 0.9855, 0.7441], ["O", 0.6307, 0.9721, 0.7884], ["O", 0.5135, 0.1088, 0.7156], ["N", 0.6891, 0.2382, 0.8698], ["O", 0.4788, 0.496, 0.8983], ["Si", 0.608, 0.1061, 0.7887], ["O", 0.5457, 0.764, 0.9112], ["O", 0.8474, 0.3751, 0.9176], ["Si", 0.8034, 0.3622, 0.7605], ["La", 0.3978, 0.6921, 0.8737], ["O", 0.6722, 0.6327, 0.7601], ["La", 0.9437, 0.5708, 0.8599], ["O", 0.1195, 0.1942, 0.6823], ["O", 0.0552, 0.9368, 0.6752], ["N", 0.8622, 0.6665, 0.6345], ["Si", 0.7713, 0.1979, 0.845], ["O", 0.9995, 0.2541, 0.9193], ["O", 0.131, 0.7625, 0.6539], ["O", 0.5917, 0.724, 0.9661], ["Si", 0.0167, 0.4359, 0.8076], ["N", 0.766, 0.9708, 0.9391], ["O", 0.4098, 0.408, 0.7985], ["La", 0.9133, 0.6301, 0.9296], ["N", 0.8399, 0.9988, 0.6797], ["O", 0.7311, 0.9886, 0.7366], ["N", 0.8773, 0.9572, 0.7823], ["O", 0.1943, 0.8609, 0.7934], ["N", 0.5582, 0.306, 0.9106], ["Si", 0.7507, 0.9705, 0.7697], ["N", 0.0014, 0.6938, 0.9735], ["Si", 0.7543, 0.5928, 0.783], ["O", 0.4495, 0.4194, 0.9512], ["O", 0.4924, 0.5097, 0.6318], ["O", 0.0634, 0.0892, 0.7338], ["Si", 0.5215, 0.4837, 0.8267], ["O", 0.6865, 0.5715, 0.8152], ["Si", 0.3515, 0.0837, 0.7159], ["N", 0.1076, 0.2527, 0.8663], ["N", 0.2319, 0.0009, 0.6272], ["O", 0.5401, 0.1193, 0.6565], ["Si", 0.5755, 0.4324, 0.8844], ["O", 0.6618, 0.1829, 0.8187], ["Si", 0.0054, 0.0518, 0.6667], ["Si", 0.49, 0.0229, 0.6852], ["N", 0.1925, 0.38, 0.6366], ["O", 0.9901, 0.0625, 0.6332], ["N", 0.061, 0.4716, 0.9575], ["La", 0.4327, 0.1144, 0.853], ["O", 0.2142, 0.3754, 0.7235], ["Si", 0.7142, 0.9794, 0.6546], ["N", 0.1584, 0.4111, 0.8154], ["Si", 0.9728, 0.6281, 0.6507], ["O", 0.4182, 0.9162, 0.8761], ["Si", 0.5181, 0.3136, 0.9461], ["Si", 0.0654, 0.6994, 0.7872], ["O", 0.1483, 0.5288, 0.8687], ["Si", 0.94, 0.3288, 0.94], ["Si", 0.7974, 0.443, 0.6984], ["Si", 0.3625, 0.4299, 0.9233], ["O", 0.5485, 0.9839, 0.9642], ["O", 0.6644, 0.4663, 0.7002], ["La", 0.9299, 0.8603, 0.7407], ["N", 0.9319, 0.3429, 0.8382], ["La", 0.3629, 0.932, 0.9218], ["O", 0.9337, 0.3693, 0.7782], ["Si", 0.0945, 0.948, 0.8837], ["O", 0.7016, 0.3496, 0.6302], ["Si", 0.6554, 0.7933, 0.9355], ["Si", 0.3335, 0.5042, 0.8059], ["Si", 0.2638, 0.5101, 0.7019], ["Si", 0.1891, 0.9287, 0.66], ["Si", 0.2892, 0.6732, 0.756], ["N", 0.8213, 0.2156, 0.9631], ["O", 0.0846, 0.9679, 0.8499], ["N", 0.3126, 0.9739, 0.6864], ["Si", 0.3602, 0.5021, 0.6479], ["O", 0.6938, 0.7694, 0.7099], ["O", 0.3152, 0.633, 0.6372], ["N", 0.4463, 0.5883, 0.8336], ["N", 0.0121, 0.0235, 0.9035], ["Si", 0.1423, 0.4975, 0.6472], ["O", 0.1415, 0.5043, 0.6819], ["La", 0.6936, 0.668, 0.6627], ["N", 0.6625, 0.8388, 0.635], ["O", 0.3153, 0.7148, 0.9639], ["Si", 0.6886, 0.2633, 0.9038], ["N", 0.5947, 0.9487, 0.6837], ["O", 0.6896, 0.1965, 0.7615], ["O", 0.3155, 0.6398, 0.7243], ["O", 0.723, 0.4321, 0.7759], ["O", 0.4034, 0.1643, 0.96], ["O", 0.6343, 0.1141, 0.92], ["O", 0.8504, 0.422, 0.7293], ["O", 0.3388, 0.59, 0.7771], ["Si", 0.1003, 0.384, 0.8516], ["O", 0.3854, 0.8409, 0.7611], ["Si", 0.3205, 0.9374, 0.771], ["O", 0.7763, 0.3078, 0.6804], ["Si", 0.2097, 0.599, 0.9417], ["N", 0.5081, 0.368, 0.8521], ["O", 0.2607, 0.0305, 0.8922], ["O", 0.1321, 0.645, 0.7614], ["O", 0.8021, 0.7791, 0.9299], ["N", 0.9252, 0.7066, 0.7776], ["Si", 0.7083, 0.9216, 0.7048], ["La", 0.5024, 0.4749, 0.7291], ["La", 0.9853, 0.0735, 0.8266], ["O", 0.7655, 0.1375, 0.6374], ["O", 0.2945, 0.5282, 0.9263], ["O", 0.0235, 0.7816, 0.8906], ["N", 0.3397, 0.2272, 0.7172], ["O", 0.2419, 0.2727, 0.9171], ["N", 0.0411, 0.5957, 0.8149], ["N", 0.4011, 0.5272, 0.6827], ["Si", 0.1798, 0.2133, 0.7148], ["O", 0.1816, 0.6885, 0.9181], ["N", 0.006, 0.5059, 0.6349], ["Si", 0.0912, 0.2041, 0.9001], ["O", 0.0112, 0.9954, 0.9609], ["Si", 0.7009, 0.238, 0.6508], ["Si", 0.9123, 0.9559, 0.9335], ["Si", 0.6959, 0.0702, 0.9474], ["O", 0.7422, 0.5426, 0.8854], ["O", 0.7913, 0.0638, 0.8452], ["O", 0.6657, 0.3898, 0.9631], ["O", 0.4445, 0.0641, 0.7896]]}, "structure_after_r2scan": {"lattice_angstrom": [[9.567, 5.524, 0.0], [-9.567, 5.524, 0.0], [0.0, 0.0, 47.134]], "sites_fractional": [["Ga", 0.9939, 0.5002, 0.5949], ["Ga", 0.1716, 0.8523, 0.5979], ["Ga", 0.0002, 0.0033, 0.5979], ["Ga", 0.1659, 0.3327, 0.5972], ["Ga", 0.3279, 0.6641, 0.5959], ["Ga", 0.3187, 0.1445, 0.5989], ["Ga", 0.497, 0.4972, 0.5924], ["Ga", 0.6656, 0.8301, 0.5969], ["Ga", 0.4987, 0.9976, 0.5876], ["Ga", 0.6656, 0.3358, 0.5927], ["Ga", 0.8365, 0.667, 0.596], ["Ga", 0.8298, 0.1614, 0.595], ["N", 0.1657, 0.6747, 0.5835], ["N", 0.3376, 0.0006, 0.5784], ["N", 0.1669, 0.1682, 0.5829], ["N", 0.3302, 0.501, 0.5808], ["N", 0.4962, 0.8283, 0.5819], ["N", 0.49, 0.3231, 0.5831], ["N", 0.667, 0.665, 0.5817], ["N", 0.8308, 0.9984, 0.5819], ["N", 0.6672, 0.1657, 0.581], ["N", 0.8318, 0.5, 0.5798], ["N", 0.0002, 0.8387, 0.5822], ["N", 0.9961, 0.3302, 0.5829], ["Ga", 0.167, 0.6693, 0.5414], ["Ga", 0.3319, 0.0001, 0.5385], ["Ga", 0.1667, 0.1669, 0.5414], ["Ga", 0.3321, 0.4998, 0.54], ["Ga", 0.4994, 0.8303, 0.5398], ["Ga", 0.4969, 0.3303, 0.5409], ["Ga", 0.668, 0.667, 0.5405], ["Ga", 0.8338, 0.9996, 0.5407], ["Ga", 0.6685, 0.1679, 0.5392], ["Ga", 0.8341, 0.5014, 0.5395], ["Ga", 0.0002, 0.8346, 0.5411], ["Ga", 0.0001, 0.333, 0.5409], ["N", 0.0, 0.5, 0.5266], ["N", 0.1667, 0.8333, 0.5266], ["N", 0.0, 0.0, 0.5266], ["N", 0.1667, 0.3333, 0.5266], ["N", 0.3333, 0.6667, 0.5266], ["N", 0.3333, 0.1667, 0.5266], ["N", 0.5, 0.5, 0.5266], ["N", 0.6667, 0.8333, 0.5266], ["N", 0.5, 0.0, 0.5266], ["N", 0.6667, 0.3333, 0.5266], ["N", 0.8333, 0.6667, 0.5266], ["N", 0.8333, 0.1667, 0.5266], ["Ga", 0.0, 0.5, 0.4851], ["Ga", 0.1667, 0.8333, 0.4851], ["Ga", 0.0, 0.0, 0.4851], ["Ga", 0.1667, 0.3333, 0.4851], ["Ga", 0.3333, 0.6667, 0.4851], ["Ga", 0.3333, 0.1667, 0.4851], ["Ga", 0.5, 0.5, 0.4851], ["Ga", 0.6667, 0.8333, 0.4851], ["Ga", 0.5, 0.0, 0.4851], ["Ga", 0.6667, 0.3333, 0.4851], ["Ga", 0.8333, 0.6667, 0.4851], ["Ga", 0.8333, 0.1667, 0.4851], ["N", 0.1667, 0.6667, 0.4715], ["N", 0.3333, 1.0, 0.4715], ["N", 0.1667, 0.1667, 0.4715], ["N", 0.3333, 0.5, 0.4715], ["N", 0.5, 0.8333, 0.4715], ["N", 0.5, 0.3333, 0.4715], ["N", 0.6667, 0.6667, 0.4715], ["N", 0.8333, 1.0, 0.4715], ["N", 0.6667, 0.1667, 0.4715], ["N", 0.8333, 0.5, 0.4715], ["N", 0.0, 0.8333, 0.4715], ["N", 1.0, 0.3333, 0.4715], ["Ga", 0.1667, 0.6667, 0.43], ["Ga", 0.3333, 1.0, 0.43], ["Ga", 0.1667, 0.1667, 0.43], ["Ga", 0.3333, 0.5, 0.43], ["Ga", 0.5, 0.8333, 0.43], ["Ga", 0.5, 0.3333, 0.43], ["Ga", 0.6667, 0.6667, 0.43], ["Ga", 0.8333, 1.0, 0.43], ["Ga", 0.6667, 0.1667, 0.43], ["Ga", 0.8333, 0.5, 0.43], ["Ga", 0.0, 0.8333, 0.43], ["Ga", 1.0, 0.3333, 0.43], ["N", 0.0, 0.5, 0.4164], ["N", 0.1667, 0.8333, 0.4164], ["N", 0.0, 0.0, 0.4164], ["N", 0.1667, 0.3333, 0.4164], ["N", 0.3333, 0.6667, 0.4164], ["N", 0.3333, 0.1667, 0.4164], ["N", 0.5, 0.5, 0.4164], ["N", 0.6667, 0.8333, 0.4164], ["N", 0.5, 0.0, 0.4164], ["N", 0.6667, 0.3333, 0.4164], ["N", 0.8333, 0.6667, 0.4164], ["N", 0.8333, 0.1667, 0.4164], ["Ga", 0.0, 0.5, 0.3749], ["Ga", 0.1667, 0.8333, 0.3749], ["Ga", 0.0, 0.0, 0.3749], ["Ga", 0.1667, 0.3333, 0.3749], ["Ga", 0.3333, 0.6667, 0.3749], ["Ga", 0.3333, 0.1667, 0.3749], ["Ga", 0.5, 0.5, 0.3749], ["Ga", 0.6667, 0.8333, 0.3749], ["Ga", 0.5, 0.0, 0.3749], ["Ga", 0.6667, 0.3333, 0.3749], ["Ga", 0.8333, 0.6667, 0.3749], ["Ga", 0.8333, 0.1667, 0.3749], ["N", 0.1667, 0.6667, 0.3613], ["N", 0.3333, 1.0, 0.3613], ["N", 0.1667, 0.1667, 0.3613], ["N", 0.3333, 0.5, 0.3613], ["N", 0.5, 0.8333, 0.3613], ["N", 0.5, 0.3333, 0.3613], ["N", 0.6667, 0.6667, 0.3613], ["N", 0.8333, 1.0, 0.3613], ["N", 0.6667, 0.1667, 0.3613], ["N", 0.8333, 0.5, 0.3613], ["N", 0.0, 0.8333, 0.3613], ["N", 1.0, 0.3333, 0.3613], ["H", 0.3333, 1.0, 0.3396], ["H", 0.1667, 0.1667, 0.3396], ["H", 0.3333, 0.5, 0.3396], ["H", 0.5, 0.8333, 0.3396], ["H", 0.6667, 0.6667, 0.3396], ["H", 0.6667, 0.1667, 0.3396], ["H", 0.8333, 0.5, 0.3396], ["H", 0.0, 0.8333, 0.3396], ["H", 1.0, 0.3333, 0.3396], ["Ga", 0.0096, 0.519, 0.9949], ["Ga", 0.1467, 0.8171, 0.9995], ["Ga", 0.9974, 0.9999, 0.9988], ["Ga", 0.1665, 0.3389, 0.0045], ["Ga", 0.3373, 0.6781, 0.0008], ["Ga", 0.3403, 0.1632, 0.9977], ["Ga", 0.507, 0.5034, 0.0002], ["Ga", 0.6629, 0.8238, 0.9996], ["Ga", 0.5043, 0.9983, 0.0008], ["Ga", 0.671, 0.3391, 0.0011], ["Ga", 0.8568, 0.6712, 0.0007], ["Ga", 0.8357, 0.1769, 0.0013], ["N", 0.1704, 0.6665, 0.0154], ["N", 0.3284, 0.9908, 0.0109], ["N", 0.1717, 0.1701, 0.0105], ["N", 0.3397, 0.5061, 0.0113], ["N", 0.5053, 0.834, 0.015], ["N", 0.4975, 0.3336, 0.0134], ["N", 0.6777, 0.6632, 0.0129], ["N", 0.8293, 0.0004, 0.0117], ["N", 0.6635, 0.1692, 0.0145], ["N", 0.838, 0.4959, 0.0146], ["N", 0.0026, 0.8471, 0.0167], ["N", 0.003, 0.3388, 0.0145], ["Ga", 0.1654, 0.6656, 0.0553], ["Ga", 0.3315, 0.9973, 0.0538], ["Ga", 0.1671, 0.1653, 0.0544], ["Ga", 0.3351, 0.5022, 0.0552], ["Ga", 0.5008, 0.8337, 0.0556], ["Ga", 0.4998, 0.3331, 0.0549], ["Ga", 0.6695, 0.6665, 0.0548], ["Ga", 0.8328, 0.9996, 0.0541], ["Ga", 0.666, 0.1673, 0.0554], ["Ga", 0.8349, 0.4993, 0.0551], ["Ga", 0.0004, 0.8348, 0.0563], ["Ga", 0.9991, 0.3352, 0.0554], ["N", 0.0, 0.5, 0.0687], ["N", 0.1667, 0.8333, 0.0687], ["N", 0.0, 0.0, 0.0687], ["N", 0.1667, 0.3333, 0.0687], ["N", 0.3333, 0.6667, 0.0687], ["N", 0.3333, 0.1667, 0.0687], ["N", 0.5, 0.5, 0.0687], ["N", 0.6667, 0.8333, 0.0687], ["N", 0.5, 0.0, 0.0687], ["N", 0.6667, 0.3333, 0.0687], ["N", 0.8333, 0.6667, 0.0687], ["N", 0.8333, 0.1667, 0.0687], ["Ga", 0.0, 0.5, 0.1102], ["Ga", 0.1667, 0.8333, 0.1102], ["Ga", 0.0, 0.0, 0.1102], ["Ga", 0.1667, 0.3333, 0.1102], ["Ga", 0.3333, 0.6667, 0.1102], ["Ga", 0.3333, 0.1667, 0.1102], ["Ga", 0.5, 0.5, 0.1102], ["Ga", 0.6667, 0.8333, 0.1102], ["Ga", 0.5, 0.0, 0.1102], ["Ga", 0.6667, 0.3333, 0.1102], ["Ga", 0.8333, 0.6667, 0.1102], ["Ga", 0.8333, 0.1667, 0.1102], ["N", 0.1667, 0.6667, 0.1238], ["N", 0.3333, 1.0, 0.1238], ["N", 0.1667, 0.1667, 0.1238], ["N", 0.3333, 0.5, 0.1238], ["N", 0.5, 0.8333, 0.1238], ["N", 0.5, 0.3333, 0.1238], ["N", 0.6667, 0.6667, 0.1238], ["N", 0.8333, 1.0, 0.1238], ["N", 0.6667, 0.1667, 0.1238], ["N", 0.8333, 0.5, 0.1238], ["N", 0.0, 0.8333, 0.1238], ["N", 1.0, 0.3333, 0.1238], ["Ga", 0.1667, 0.6667, 0.1653], ["Ga", 0.3333, 1.0, 0.1653], ["Ga", 0.1667, 0.1667, 0.1653], ["Ga", 0.3333, 0.5, 0.1653], ["Ga", 0.5, 0.8333, 0.1653], ["Ga", 0.5, 0.3333, 0.1653], ["Ga", 0.6667, 0.6667, 0.1653], ["Ga", 0.8333, 1.0, 0.1653], ["Ga", 0.6667, 0.1667, 0.1653], ["Ga", 0.8333, 0.5, 0.1653], ["Ga", 0.0, 0.8333, 0.1653], ["Ga", 1.0, 0.3333, 0.1653], ["N", 0.0, 0.5, 0.1789], ["N", 0.1667, 0.8333, 0.1789], ["N", 0.0, 0.0, 0.1789], ["N", 0.1667, 0.3333, 0.1789], ["N", 0.3333, 0.6667, 0.1789], ["N", 0.3333, 0.1667, 0.1789], ["N", 0.5, 0.5, 0.1789], ["N", 0.6667, 0.8333, 0.1789], ["N", 0.5, 0.0, 0.1789], ["N", 0.6667, 0.3333, 0.1789], ["N", 0.8333, 0.6667, 0.1789], ["N", 0.8333, 0.1667, 0.1789], ["Ga", 0.0, 0.5, 0.2204], ["Ga", 0.1667, 0.8333, 0.2204], ["Ga", 0.0, 0.0, 0.2204], ["Ga", 0.1667, 0.3333, 0.2204], ["Ga", 0.3333, 0.6667, 0.2204], ["Ga", 0.3333, 0.1667, 0.2204], ["Ga", 0.5, 0.5, 0.2204], ["Ga", 0.6667, 0.8333, 0.2204], ["Ga", 0.5, 0.0, 0.2204], ["Ga", 0.6667, 0.3333, 0.2204], ["Ga", 0.8333, 0.6667, 0.2204], ["Ga", 0.8333, 0.1667, 0.2204], ["N", 0.1667, 0.6667, 0.234], ["N", 0.3333, 1.0, 0.234], ["N", 0.1667, 0.1667, 0.234], ["N", 0.3333, 0.5, 0.234], ["N", 0.5, 0.8333, 0.234], ["N", 0.5, 0.3333, 0.234], ["N", 0.6667, 0.6667, 0.234], ["N", 0.8333, 1.0, 0.234], ["N", 0.6667, 0.1667, 0.234], ["N", 0.8333, 0.5, 0.234], ["N", 0.0, 0.8333, 0.234], ["N", 1.0, 0.3333, 0.234], ["H", 0.3333, 1.0, 0.2556], ["H", 0.1667, 0.1667, 0.2556], ["H", 0.3333, 0.5, 0.2556], ["H", 0.5, 0.8333, 0.2556], ["H", 0.6667, 0.6667, 0.2556], ["H", 0.6667, 0.1667, 0.2556], ["H", 0.8333, 0.5, 0.2556], ["H", 0.0, 0.8333, 0.2556], ["H", 1.0, 0.3333, 0.2556], ["O", 0.9099, 0.5783, 0.6841], ["O", 0.2544, 0.9792, 0.7456], ["O", 0.6189, 0.9655, 0.7907], ["O", 0.5026, 0.1019, 0.7172], ["N", 0.737, 0.2882, 0.8702], ["O", 0.4784, 0.4978, 0.8978], ["Si", 0.6024, 0.1039, 0.791], ["O", 0.5298, 0.7773, 0.912], ["O", 0.8531, 0.387, 0.9204], ["Si", 0.8094, 0.3565, 0.7611], ["La", 0.3918, 0.6878, 0.8712], ["O", 0.6785, 0.619, 0.7601], ["La", 0.9285, 0.5387, 0.8588], ["O", 0.1083, 0.1878, 0.6829], ["O", 0.0489, 0.9315, 0.6756], ["N", 0.8517, 0.6585, 0.6348], ["Si", 0.7699, 0.1973, 0.8463], ["O", 0.9986, 0.2577, 0.9178], ["O", 0.1224, 0.7582, 0.6535], ["O", 0.59, 0.728, 0.9653], ["Si", 0.022, 0.4251, 0.805], ["N", 0.7632, 0.974, 0.9379], ["O", 0.4204, 0.4124, 0.7974], ["La", 0.9057, 0.6355, 0.9285], ["N", 0.8287, 0.9854, 0.6808], ["O", 0.7228, 0.971, 0.7387], ["N", 0.8693, 0.9579, 0.786], ["O", 0.2025, 0.8518, 0.7957], ["N", 0.5633, 0.3114, 0.9108], ["Si", 0.7426, 0.9686, 0.7723], ["N", 0.9993, 0.6897, 0.9731], ["Si", 0.7632, 0.5884, 0.7842], ["O", 0.4481, 0.4189, 0.9509], ["O", 0.4854, 0.5045, 0.6317], ["O", 0.0529, 0.0866, 0.7343], ["Si", 0.5261, 0.4821, 0.8266], ["O", 0.6929, 0.5715, 0.8161], ["Si", 0.3401, 0.077, 0.7171], ["N", 0.108, 0.241, 0.8647], ["N", 0.2284, 0.9974, 0.6276], ["O", 0.5301, 0.1106, 0.6579], ["Si", 0.5746, 0.4318, 0.8838], ["O", 0.6484, 0.1726, 0.8219], ["Si", 0.9953, 0.0434, 0.6677], ["Si", 0.4807, 0.0162, 0.6869], ["N", 0.1856, 0.3752, 0.6365], ["O", 0.98, 0.0539, 0.634], ["N", 0.0721, 0.4682, 0.959], ["La", 0.387, 0.0949, 0.8516], ["O", 0.2069, 0.3722, 0.7236], ["Si", 0.704, 0.9705, 0.6558], ["N", 0.1709, 0.4169, 0.8138], ["Si", 0.9645, 0.6224, 0.651], ["O", 0.408, 0.9166, 0.8727], ["Si", 0.519, 0.3146, 0.946], ["Si", 0.0678, 0.6936, 0.7884], ["O", 0.1456, 0.5119, 0.8673], ["Si", 0.9461, 0.3331, 0.9404], ["Si", 0.7877, 0.4362, 0.6987], ["Si", 0.3625, 0.4306, 0.9228], ["O", 0.5514, 0.9929, 0.963], ["O", 0.6543, 0.4586, 0.7004], ["La", 0.9222, 0.8598, 0.7435], ["N", 0.9344, 0.3148, 0.8334], ["La", 0.3744, 0.9244, 0.9209], ["O", 0.949, 0.3651, 0.7745], ["Si", 0.1009, 0.9477, 0.8859], ["O", 0.6915, 0.3382, 0.6305], ["Si", 0.6462, 0.7983, 0.9345], ["Si", 0.3436, 0.508, 0.8048], ["Si", 0.2582, 0.5061, 0.7019], ["Si", 0.1828, 0.9242, 0.6605], ["Si", 0.2934, 0.6751, 0.7557], ["N", 0.8253, 0.2186, 0.963], ["O", 0.1237, 0.985, 0.852], ["N", 0.3032, 0.9671, 0.6875], ["Si", 0.3532, 0.4963, 0.648], ["O", 0.6755, 0.7542, 0.7107], ["O", 0.3087, 0.6278, 0.6371], ["N", 0.4531, 0.5884, 0.8331], ["N", 0.0085, 0.0222, 0.9024], ["Si", 0.1353, 0.4926, 0.6475], ["O", 0.1354, 0.5004, 0.6821], ["La", 0.6831, 0.6593, 0.6637], ["N", 0.6523, 0.8317, 0.6356], ["O", 0.3167, 0.7195, 0.9638], ["Si", 0.6994, 0.2773, 0.9039], ["N", 0.5868, 0.943, 0.6853], ["O", 0.6933, 0.1915, 0.7642], ["O", 0.314, 0.638, 0.7238], ["O", 0.7425, 0.4305, 0.7797], ["O", 0.4053, 0.1661, 0.9601], ["O", 0.644, 0.1227, 0.9179], ["O", 0.8395, 0.4153, 0.7295], ["O", 0.3533, 0.598, 0.7761], ["Si", 0.1033, 0.3714, 0.8487], ["O", 0.3869, 0.8437, 0.7597], ["Si", 0.3184, 0.9343, 0.7714], ["O", 0.7673, 0.3007, 0.6809], ["Si", 0.2124, 0.6, 0.9418], ["N", 0.5048, 0.3623, 0.8519], ["O", 0.2607, 0.0256, 0.898], ["O", 0.1359, 0.6422, 0.7623], ["O", 0.7883, 0.7782, 0.9272], ["N", 0.9324, 0.7116, 0.7794], ["Si", 0.6966, 0.9092, 0.7061], ["La", 0.495, 0.4715, 0.7302], ["La", 0.9448, 0.0318, 0.8341], ["O", 0.7552, 0.1281, 0.6385], ["O", 0.2976, 0.5301, 0.9267], ["O", 0.0174, 0.7804, 0.8903], ["N", 0.3299, 0.2218, 0.7179], ["O", 0.2403, 0.2741, 0.9164], ["N", 0.0303, 0.5769, 0.8143], ["N", 0.3941, 0.5208, 0.6826], ["Si", 0.1709, 0.2094, 0.7153], ["O", 0.1811, 0.6854, 0.9179], ["N", 0.9991, 0.5011, 0.635], ["Si", 0.09, 0.2045, 0.8991], ["O", 0.9994, 0.9814, 0.9599], ["Si", 0.6904, 0.2281, 0.6517], ["Si", 0.9045, 0.9535, 0.9321], ["Si", 0.6995, 0.0782, 0.9463], ["O", 0.7398, 0.5468, 0.885], ["O", 0.7667, 0.0529, 0.8522], ["O", 0.6649, 0.3927, 0.9636], ["O", 0.4406, 0.0667, 0.7892]]}, "definitions": "The barrier for holes is the channel's valence edge less the insulator's, and that for electrons is the insulator's conduction edge less the channel's. By our own rule, the glass's valence edge passes over one filled level for every 20 anions, which in oxides usually puts it 0.2 to 0.7 eV under the highest, and with nitrogen can put it further. Its conduction edge passes over up to as many empty levels that are spread over fewer than ten atoms.", "run_times": ["r²SCAN and HSE06 on the channel's crystal (4 atoms): 11 s on 16 vCPUs (Intel Xeon).", "melt, quench and vibrations of the glass with PET-MAD, 6 runs (114 atoms): 2,198 to 2,307 s each on 4 vCPUs (AMD EPYC).", "r²SCAN relaxation of the glass in the DFT code, 6 runs (114 atoms): 199 to 964 s each on 16 vCPUs (AMD EPYC, Intel Xeon).", "levels of the glass in the DFT code, once with HSE06 and twice with dielectric-dependent PBE0, 6 runs (114 atoms): 216 to 518 s each on 16 vCPUs (AMD EPYC, Intel Xeon).", "melt and quench of the insulator on the channel with PET-MAD, 10 runs (295 atoms): 745 to 1,909 s each on 16 vCPUs (AMD EPYC, Intel Xeon).", "r²SCAN relaxation of the stack in the DFT code, 10 runs (385 atoms): 384 to 1,201 s each on 16 vCPUs (AMD EPYC, Intel Xeon)."]}